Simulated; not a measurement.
{"formula": "Ca2HfTiN4", "space_group": "P2/m", "property": "band gap", "method": {"name": "HSE06, without phonons or spin–orbit coupling, but for the values that name the coupling", "program": "dft", "known_error": "In our tests on 150 semiconductors to which it gave 1 to 4 eV, HSE06 missed the measured gap by 0.3 eV on average, and was up to about 1 eV too narrow in ionic ones."}, "notes": ["The change that spin–orbit coupling makes to the gap is from HSE06 made self-consistent with it."], "structure": {"cell": {"a": 5.544, "b": 3.209, "c": 5.821, "beta": 108.5}, "sites": [["Ca", "1a", 0, 0, 0], ["Ca", "1e", 0.5, 0.5, 0], ["Hf", "1f", 0, 0.5, 0.5], ["Ti", "1g", 0.5, 0, 0.5], ["N", "2m", 0.244, 0, 0.7109], ["N", "2n", 0.2705, 0.5, 0.2919]], "relaxed_in": "r²SCAN", "starting_structure": "a calculated one from the Alexandria database"}, "values": {"band_gap_eV": 1.07, "gap_type": "direct", "valence_top_at": "Γ", "conduction_bottom_at": "Γ", "least_direct_gap_eV": 1.07, "band_gap_with_spin_orbit_eV": 1.04, "least_direct_gap_with_spin_orbit_eV": 1.04}, "ground_state": {"method": "r²SCAN", "program": "dft", "energy_above_hull_meV_per_atom": 37, "band_gap_eV": 0.47, "band_gap_with_spin_orbit_eV": 0.45, "magnetic_order": "none"}, "run_times": {"this_property": ["HSE06 single point with band energies (8 atoms, 150 k-points, bands at 2 k-points): 14 s on 16 vCPUs (AMD EPYC).", "HSE06 single point (8 atoms, 45 k-points): 7 s on 16 vCPUs (AMD EPYC).", "HSE06+SOC single point (8 atoms, 45 k-points): 28 s on 16 vCPUs (AMD EPYC).", "Together these used 13 vCPU-minutes."]}}